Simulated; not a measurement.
{"subject": "A step of wet etching: the Si–H bond of SiH(SiH₃)₂–H, attacked in water by HF with H₃O⁺, with 3 further water molecules", "context": "The cluster is a free molecule that stands for one site of silicon, with no lattice to hold it. The etchant is met in acidified HF. Clusters and etchants are crossed systematically, so this needn't be a workable etch, and one step's rate isn't a film's etch rate.", "cluster_smiles": "[SiH3][SiH:1]([SiH3])[H:2]", "etchant_smiles": "[FH:3].[OH3+]", "numbered_atoms": "1 is the centre, 2 leaves it, and 3 or an atom like it attacks. Protons on N, O, S and halogens are free to move, so the names are of the starting forms.", "total_charge": 1, "method": {"search": "A learned potential (OrbMol-v2), with a correction for the solvent that we fitted to DFT, searched at random for the complexes, intermediates and saddles, with protons passing directly or by way of the other molecules. It kept only paths on which the named etchant breaks the named bond, though a water may bind the centre too, and which leave the cluster's other bonds whole. So an attack by another of the molecules, on another bond or on a capping group may be faster. Most of that search ran on a quicker network that we taught to copy the potential, which then refined the lowest. All structures are closed shells, so no path by way of radicals, or of the solid's own electrons and holes, was searched.", "structures_and_vibrations": "B3LYP-D4 in PySCF, in a C-PCM continuum of water with SMD's radii (but at least 2 Å for metals), then converged the lowest candidates, followed each saddle downhill to both its ends by relaxations in short steps, and gave the vibrations, by differences of its forces. Its basis is def2-SVP on H to F, and def2-TZVP on heavier atoms without the main groups' f functions, with diffuse functions on N, chalcogens and halogens. Every structure, vibration and energy here is from DFT or beyond. ", "energies": "Final energies are single points by PySCF, in the def2-TZVPD basis with density fitting, in SMD's continuum of water at 25 °C, with SMD18's radii for Br and I and at least 2 Å for each metal. Elements past Kr have def2's scalar-relativistic core potentials, and there is no other relativity, no spin–orbit coupling and no counterpoise correction. The second continuum is C-PCM, with 1.2 times the van der Waals radii (1.32 Å for H, and at least 2.4 Å for metals) and no surface tensions. The values in a vacuum are on the same structures. There most ions with two or more negative charges don't bind their last electrons, which only the basis holds in. CCSD(T) is a composite estimate of its basis limit in a vacuum, with ωB97M-V's solvation energy added: Hartree–Fock in quadruple zeta, MP2's correlation extrapolated from triple and quadruple zeta (both by PySCF), and Psi4's DLPNO-CCSD(T) less its local MP2 in triple zeta, with its normal cut-offs, but for a tight one on pairs and looser ones on triples. The bases are jun-cc-pV(n+d)Z for H, B to F and Al to Cl, cc-pwCVnZ for the d block, and aug-cc-pwCVnZ less its highest diffuse shell for the heavier p block, with core potentials from Cu on. The d block's outer cores and the heavier p block's d shells are correlated, and other cores are frozen. On 14 small reactions of ours, the local approximation was 0.014 eV (0.6% of their mean size) from canonical CCSD(T) on average, and at most 0.04 eV (3%), and bound every complex a little too weakly.", "charges_and_bond_orders": "Charges, Wiberg's bond orders (both in intrinsic atomic orbitals) and frontier levels are ωB97M-V's in SMD. Atoms are numbered by their lines in that point's own structure, and angles are in degrees.", "free_energies": "A free energy adds to each method's energy the zero-point and thermal terms of a rigid rotor and harmonic oscillator, with Grimme's free-rotor entropy for soft modes, at 1 mol/L. Each state is the lowest arrangement that was found for it, with no symmetry number or entropy of conformers, so values are for one bond. Changes of conformer and of hydrogen bonds, the moves of protons away from an intermediate's centre or within the reactants' and products' complexes, and a metal's uptake of water are all taken to be fast.", "barriers_and_rates": "The barrier is the largest rise in free energy along the path, from the separate reactants, their complex, or any intermediate that is reached before that rise's top. B3LYP-D4, with estimated thermal terms, judges which minima off the path are so reached. But where such a minimum seemed deep enough to raise the barrier, and its way in lay within about 30 kJ/mol of that top, ωB97M-V at 25 °C settles it for all methods. Every method's barrier is along the path that is lowest by ωB97M-V, which needn't be its own lowest. Rates are Eyring's, with no tunnelling or recrossing. The continuum is that of pure water at 25 °C at every temperature, which is a rough stand-in for a hot or concentrated bath, and its own entropy is counted in the energy. Bringing molecules together costs a gas's entropy here, so a barrier from the separate reactants probably grows too fast with temperature, by roughly 15 kJ/mol in 100 K, and these rates give no reliable activation energy."}, "known_errors": "These calculations missed their check against measurements, in every method. On 31 measured rates of molecules in water, ωB97M-V's barriers are 13 kJ/mol (17%) off on average, which is over a hundredfold in rate. It orders 49 of 53 clearly different pairs of molecules' rates rightly, but its differences are about as far off as the measured ones are large. Against 19 etch rates of Si, Ge and their compounds, each taken as one site's barrier, it's 27 kJ/mol (30%) off, and orders only 16 of 21 clear pairs rightly, so it doesn't predict selectivities. Its 22 activation energies are 30 kJ/mol (51%) too low on average. No molecule tested an oxidation, fluoride's attack on Si, or any bond of Si or Ge but Si–O, and nothing tested HfO₂, ZrO₂, a low-k film or any III–V compound but AlN. For Si–Si and Si–H bonds, ωB97M-V's barriers are 4 kJ/mol (5%) off on average against five etch rates of silicon, in baths with no oxidant. In our own tests, three new searches in place of the one, with an earlier and less thorough way of following them up, moved 102 barriers by 4 kJ/mol (6%) on average, 13 of them by over 10, and by at most 26. Converging and vibrating the structures again in a triple-zeta basis on every atom moved 21 smaller cases' barriers by 1.2 kJ/mol (1.4%) on average, and by at most 4. The forces leave out the grid's response. Adding it, on a finer grid, moved 34 structures' free energies by 0.3 kJ/mol on average (0.4% of a typical barrier), and by at most 3.", "separate_reactants": {"about": "The zero of every level is the cluster alone at 1 mol/L, and the etchant together with its waters at 1 mol/L, each in the continuum. That leaves out the coming together of HF and H₃O⁺ from a dilute bath, whose free energy is +21 kJ/mol by ωB97M-V at 1 mol/L, from three waters round each.", "cluster": {"centre": "Si2", "centre's_charge": 0.2, "centre's_neighbours": [{"atoms": "Si2–H7", "group": "H, which leaves", "length_ang": 1.489, "bond_order": 0.96, "charge": -0.11}, {"atoms": "Si2–Si1", "group": "SiH₃", "length_ang": 2.347, "bond_order": 1.01, "charge": 0.4, "angle_from_the_leaving_atom": 110}, {"atoms": "Si2–Si3", "group": "SiH₃", "length_ang": 2.348, "bond_order": 1.01, "charge": 0.4, "angle_from_the_leaving_atom": 110}, {"atoms": "Si2–H8", "group": "H", "length_ang": 1.489, "bond_order": 0.96, "charge": -0.11, "angle_from_the_leaving_atom": 108}], "highest_filled_eV": -9.796, "lowest_empty_eV": 1.121}, "etchant_with_its_waters": {"molecules": "HF + H₃O⁺ + 3 H₂O", "highest_filled_eV": -12.274, "imaginary_modes_counted_as_real_per_cm": ["30i"]}}, "mechanism": "direct: no adduct of the new group was found to lie on the path", "lowest_path_found": [{"point": "the reactants' complex", "molecules": "Si₃H₈ + HF + H₃O⁺ + 3 H₂O", "free_energy_at_25_C_kJ_per_mol": {"ωB97M-V": 31.6, "PBE0-D3(BJ)": 29.7, "r²SCAN-D4": 31.4, "LC-ωPBE-D3(BJ)": 29.3, "CCSD(T)": 35.1, "ωB97M-V in C-PCM": 40.3}, "energy_without_thermal_terms_by_ωB97M-V_kJ_per_mol": -20.5, "centre": "Si2", "centre's_charge": 0.19, "centre's_neighbours": [{"atoms": "Si2–H4", "group": "H, which leaves", "length_ang": 1.489, "bond_order": 0.96, "charge": -0.11}, {"atoms": "Si2–Si1", "group": "SiH₃", "length_ang": 2.349, "bond_order": 1.01, "charge": 0.4, "angle_from_the_leaving_atom": 109}, {"atoms": "Si2–Si3", "group": "SiH₃", "length_ang": 2.347, "bond_order": 1.01, "charge": 0.4, "angle_from_the_leaving_atom": 110}, {"atoms": "Si2–H13", "group": "H", "length_ang": 1.485, "bond_order": 0.96, "charge": -0.12, "angle_from_the_leaving_atom": 108}]}, {"point": "saddle 1", "what": "Between the two ends of its descents, Si2–F5 forms, Si2–H4 breaks, H21 moves from F5 to O7, H22 moves from O7 to O9 and H24 moves from O8 to H4.", "unstable_mode_per_cm": "866i", "that_mode_mostly_changes": ["H4–H24", "O8–H24"], "free_energy_at_25_C_kJ_per_mol": {"ωB97M-V": 101.6, "PBE0-D3(BJ)": 99.1, "r²SCAN-D4": 91.4, "LC-ωPBE-D3(BJ)": 104.8, "CCSD(T)": 112.6, "ωB97M-V in C-PCM": 112.0}, "energy_without_thermal_terms_by_ωB97M-V_kJ_per_mol": 49.3, "centre": "Si2", "centre's_charge": 0.51, "centre's_neighbours": [{"atoms": "Si2–H4", "group": "H, which leaves", "length_ang": 1.723, "bond_order": 0.44, "charge": -0.27}, {"atoms": "Si2–Si1", "group": "SiH₃", "length_ang": 2.344, "bond_order": 0.98, "charge": 0.37, "angle_from_the_leaving_atom": 85}, {"atoms": "Si2–Si3", "group": "SiH₃", "length_ang": 2.341, "bond_order": 0.97, "charge": 0.39, "angle_from_the_leaving_atom": 82}, {"atoms": "Si2–F5", "group": "F", "length_ang": 1.812, "bond_order": 0.36, "charge": -0.62, "hydrogen_bonds_accepted": 1, "angle_from_the_leaving_atom": 179}, {"atoms": "Si2–H13", "group": "H", "length_ang": 1.483, "bond_order": 0.92, "charge": -0.15, "angle_from_the_leaving_atom": 88}], "other_changing_bonds": [{"atoms": "H4–H24", "length_ang": 1.071, "bond_order": 0.31}, {"atoms": "O7–H22", "length_ang": 1.098, "bond_order": 0.54}, {"atoms": "O8–H24", "length_ang": 1.165, "bond_order": 0.48}, {"atoms": "O9–H22", "length_ang": 1.357, "bond_order": 0.29}]}, {"point": "the products' complex", "molecules": "Si₃H₇F + H₃O⁺ + H₂ + 3 H₂O", "free_energy_at_25_C_kJ_per_mol": {"ωB97M-V": -28.7, "PBE0-D3(BJ)": -16.3, "r²SCAN-D4": -22.9, "LC-ωPBE-D3(BJ)": -20.3, "CCSD(T)": -30.6, "ωB97M-V in C-PCM": -28.3}, "energy_without_thermal_terms_by_ωB97M-V_kJ_per_mol": -62.0, "centre": "Si2", "centre's_charge": 0.71, "centre's_neighbours": [{"atoms": "Si2–H4", "group": "H₂, which leaves", "length_ang": 3.931, "bond_order": 0, "charge": -0.01}, {"atoms": "Si2–Si1", "group": "SiH₃", "length_ang": 2.353, "bond_order": 0.98, "charge": 0.38}, {"atoms": "Si2–Si3", "group": "SiH₃", "length_ang": 2.352, "bond_order": 0.98, "charge": 0.38}, {"atoms": "Si2–F5", "group": "F", "length_ang": 1.665, "bond_order": 0.57, "charge": -0.57, "hydrogen_bonds_accepted": 1}, {"atoms": "Si2–H13", "group": "H", "length_ang": 1.485, "bond_order": 0.93, "charge": -0.13}]}], "barrier": {"at_25_C_kJ_per_mol": {"ωB97M-V": 101.6, "PBE0-D3(BJ)": 99.1, "r²SCAN-D4": 91.4, "LC-ωPBE-D3(BJ)": 104.8, "CCSD(T)": 112.6, "ωB97M-V in C-PCM": 112.0}, "range_over_the_methods_kJ_per_mol": 21.2, "that_range_as_percent_of_ωB97M-V's_barrier": 21, "by_ωB97M-V_it_runs": "from the separate reactants to saddle 1", "its_parts_by_ωB97M-V_kJ_per_mol": {"energy_in_a_vacuum": 74.7, "the_continuum": -25.4, "zero_point_energy": 1.2, "thermal_enthalpy": 1.0, "minus_T_times_entropy": 50.1}, "the_same_rise_by_the_structures'_B3LYP-D4_kJ_per_mol": 114.8}, "rates": [{"celsius": 25, "barrier_by_ωB97M-V_kJ_per_mol": 101.6, "log10_of_the_rate_per_second_with_1_mol_per_L_of_etchant_with_its_parts_together": {"ωB97M-V": -5.0, "PBE0-D3(BJ)": -4.6, "r²SCAN-D4": -3.2, "LC-ωPBE-D3(BJ)": -5.6, "CCSD(T)": -6.9, "ωB97M-V in C-PCM": -6.8}}, {"celsius": 80, "barrier_by_ωB97M-V_kJ_per_mol": 111.3, "log10_of_the_rate_per_second_with_1_mol_per_L_of_etchant_with_its_parts_together": {"ωB97M-V": -3.6, "PBE0-D3(BJ)": -3.2, "r²SCAN-D4": -2.1, "LC-ωPBE-D3(BJ)": -4.1, "CCSD(T)": -5.2, "ωB97M-V in C-PCM": -5.1}}], "net_reaction": {"about": "That bond's reaction with the neutral reagent, between separate molecules in the continuum with no explicit water, each at 1 mol/L but for water, which is pure. Against eight measured equilibria, ωB97M-V's net reactions are 28 kJ/mol (109%) too favourable for the four in which HF replaces a borate's OH, and 6 (47%) off on average for the rest. Against the NBS tables (Wagman et al., J. Phys. Chem. Ref. Data 11, Suppl. 2, 1982), ωB97M-V in SMD hydrates a lone HF 14 kJ/mol (43%) too weakly, and a water 4 kJ/mol (16%) too strongly, which by itself makes the side with HF too high.", "smiles": "F + [SiH3][SiH2][SiH3] >> F[SiH]([SiH3])[SiH3] + [H][H]", "free_energy_at_25_C_kJ_per_mol": {"ωB97M-V": -73.3, "PBE0-D3(BJ)": -63.7, "r²SCAN-D4": -78.0, "LC-ωPBE-D3(BJ)": -67.9, "CCSD(T)": -70.8, "ωB97M-V in C-PCM": -77.9}, "energy_without_thermal_terms_by_ωB97M-V_kJ_per_mol": -69.1}, "starts_in_the_search": 9278, "series": ["Si–H, with H or SiH₃ on the centre, in which what changes is the number of SiH₃ groups on the centre", "MH–H with two M′H₃ groups, in which what changes is the elements M and M′", "SiH(SiH₃)₂–H with each etchant"], "structures_ang": {"the separate cluster": ["Si 0.111 -1.782 0.814", "Si -0.860 0.305 0.353", "Si 0.521 1.559 -1.073", "H 0.327 -2.533 -0.451", "H 1.427 -1.596 1.481", "H -0.759 -2.597 1.703", "H -2.189 0.105 -0.289", "H -1.071 1.049 1.626", "H -0.070 2.893 -1.359", "H 0.709 0.839 -2.360", "H 1.854 1.757 -0.445"], "the reactants' complex": ["Si -2.908 0.420 0.195", "Si -1.096 1.207 -1.074", "Si -0.225 3.163 -0.112", "H -1.556 1.490 -2.462", "F -0.695 -2.001 1.567", "O 2.580 0.035 0.201", "O 1.915 -2.004 -1.469", "O -0.305 -2.803 -0.808", "O 0.732 -0.207 2.149", "H -2.580 0.430 1.644", "H -4.079 1.313 -0.019", "H -3.295 -0.960 -0.202", "H -0.029 0.177 -1.147", "H 0.945 3.673 -0.877", "H -1.262 4.227 -0.068", "H 0.214 2.877 1.281", "H -0.059 -1.166 1.825", "H 3.476 -0.031 0.571", "H 2.567 0.880 -0.279", "H 2.206 -1.269 -0.866", "H 0.692 -2.444 -1.105", "H 2.576 -2.710 -1.376", "H -0.494 -2.479 0.132", "H -0.968 -2.397 -1.395", "H 1.401 -0.049 1.427", "H 0.245 0.625 2.264"], "saddle 1": ["Si -1.145 1.836 -0.517", "Si -1.259 -0.424 0.093", "Si -3.288 -1.294 0.872", "H -1.158 0.171 1.707", "F -1.366 -1.078 -1.593", "O 2.660 0.109 0.888", "O 0.790 -0.963 -2.942", "O 0.802 0.666 2.663", "O 2.134 0.709 -1.751", "H 0.062 2.482 0.067", "H -2.334 2.542 0.036", "H -1.123 2.066 -1.987", "H -0.006 -1.176 0.347", "H -4.089 -1.996 -0.170", "H -3.040 -2.259 1.980", "H -4.118 -0.187 1.419", "H 1.228 -1.833 -2.935", "H 2.845 -0.845 0.929", "H 1.543 0.448 2.007", "H 3.501 0.537 1.124", "H -0.083 -1.056 -2.442", "H 1.421 -0.243 -2.403", "H 0.914 0.076 3.430", "H -0.212 0.389 2.159", "H 2.324 0.478 -0.806", "H 2.997 0.846 -2.174"], "the products' complex": ["Si 2.306 0.692 0.581", "Si 1.647 0.950 -1.662", "Si 1.401 -1.085 -2.815", "H -1.993 -0.270 -2.509", "F 0.167 1.713 -1.660", "O -1.050 1.558 2.402", "O -1.854 1.040 0.069", "O -0.654 -1.123 2.913", "O -1.608 -1.448 0.349", "H 1.464 -0.333 1.245", "H 3.723 0.242 0.589", "H 2.190 1.981 1.308", "H 2.545 1.885 -2.387", "H 0.868 -0.862 -4.183", "H 0.480 -1.975 -2.063", "H 2.740 -1.724 -2.898", "H -0.903 0.636 2.728", "H -1.727 1.941 2.982", "H -2.235 -0.319 -3.228", "H -0.931 -1.831 -0.232", "H -1.763 -0.005 0.098", "H -1.542 1.349 1.018", "H -1.125 -1.564 3.638", "H 0.282 -1.347 3.042", "H -1.226 -1.472 1.261", "H -1.202 1.372 -0.586"]}, "run_times": ["search by a learned potential (OrbMol-v2) plus a model of solvation (26 atoms): 575 s on 32 vCPUs (Intel Xeon).", "convergence of saddles, with the descents to their ends, by B3LYP-D4 in C-PCM water, in PySCF (26 atoms): 718 s on 8 vCPUs (AMD EPYC).", "relaxation of the lowest candidates by B3LYP-D4 in C-PCM water, in PySCF, 2 runs (26 atoms): 420 to 428 s each on 8 vCPUs (AMD EPYC).", "vibrations by B3LYP-D4 in C-PCM water, in PySCF, 3 runs (26 atoms): 795 to 825 s each on 16 vCPUs (AMD EPYC).", "search by a learned potential (OrbMol-v2) plus a model of solvation, 3 runs (11 to 15 atoms): 21 to 392 s each on 16 vCPUs (AMD EPYC).", "relaxation of the lowest candidates by B3LYP-D4 in C-PCM water, in PySCF, 5 runs (2 to 15 atoms): 12 to 165 s each on 4 vCPUs (AMD EPYC, Intel Xeon).", "vibrations by B3LYP-D4 in C-PCM water, in PySCF, 5 runs (2 to 15 atoms): 4 to 311 s each on 4 vCPUs (AMD EPYC).", "search by a learned potential (OrbMol-v2) plus a model of solvation, 2 runs (2 atoms): 11 to 13 s each on 4 vCPUs (AMD EPYC).", "def2-TZVPD single points in PySCF, in four functionals in SMD water, and in ωB97M-V also in C-PCM and a vacuum, 8 runs (2 to 26 atoms): 5 to 777 s each on 4 vCPUs (AMD EPYC)."]}